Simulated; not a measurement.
{"formula": "KHg2AlBr4", "space_group": "P1", "property": "Bader charges", "method": {"name": "r²SCAN+rVV10, with Bader's analysis of the density", "program": "our DFT code", "known_error": "In our tests on over 100 crystals, our DFT code's and VASP's mean charges of an element differed by 0.01 e in the median, and by about 0.3 e at most, in perchlorates, where our DFT code's match a calculation with all the electrons."}, "notes": ["A Bader charge is not an oxidation state: in a salt it's usually smaller, and in an alloy it also counts how the atoms share the space.", "Our own script averages the atoms' charges, and gives any maximum of the density on a bond between two like atoms of a non-metal or metalloid to those atoms.", "The values leave out spin–orbit coupling.", "The remaining notes are on the crystal's structure and ground state.", "The gap of a halide in r²SCAN+rVV10 is typically 25 to 35% too narrow, by our tests.", "With spin–orbit coupling a gap in r²SCAN+rVV10 is usually too narrow, so it needn't be nearer the real one than the gap without."], "caution": "The crystal's structure or ground state is in some doubt; see the notes after the results.", "values": {"mean_charges_e": {"K": 0.86, "Hg": -0.02, "Al": 2.36, "Br": -0.8}, "mean_basin_volumes_Å3": {"K": 22.6, "Hg": 39.2, "Al": 5.3, "Br": 40.4}}, "structure": {"cell": {"a": 6.401, "b": 6.896, "c": 7.123, "alpha": 72.3, "beta": 64.04, "gamma": 84.83}, "sites": [["K", "1a", 0, 0, 0], ["Hg", "1a", 0.4173, 0.2178, 0.4839], ["Hg", "1a", 0.9559, 0.216, 0.4036], ["Al", "1a", 0.6429, 0.5521, 0.8387], ["Br", "1a", 0.0053, 0.5774, 0.8279], ["Br", "1a", 0.3743, 0.6834, 0.1072], ["Br", "1a", 0.5393, 0.2076, 0.9454], ["Br", "1a", 0.6512, 0.7003, 0.499]], "relaxed_in": "r²SCAN+rVV10", "starting_structure": "a calculated one from the Alexandria database"}, "ground_state": {"method": "r²SCAN+rVV10", "program": "our DFT code", "energy_above_hull_meV_per_atom": 111, "magnetic_order": "none"}, "notes_on_the_results": {"notes": ["The remaining notes are on the crystal's structure and ground state.", "The crystal's relaxation moved far from the starting structure."]}, "run_times": {"this_property": ["Our DFT code, r²SCAN+rVV10 single point with Bader charges (8 atoms, 180 k-points): 20 s on 16 vCPUs (Intel Xeon)."]}}